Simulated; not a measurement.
{"formula": "ErSi", "space_group": "Cmcm", "property": "relaxed structure and ground state", "method": {"name": "PBEsol", "program": "VASP 6.6.1", "in_general": "The crystal is relaxed with density functional theory in VASP, a plane-wave PAW code, using PBEsol, a GGA functional, with spin. DFT starts from a learned potential's guess (PET-MAD or PET-OMat) where that lies near the starting structure, and from the starting structure too where the guess goes far. A few collinear magnetic orders are tried wherever a moment survives, and the relaxation keeps the starting symmetry unless such an order lowers it. All this is at 0 K, for perfectly ordered crystals, without zero-point energy, spin–orbit coupling, a Hubbard U or long-range dispersion forces. VASP gives the energies, forces and stresses, and our own optimiser moves the atoms and the cell, with the stress corrected for the finite cutoff.", "caveats": ["Holding 4f in the core can leave false steps in formation energy against La and Lu, which keep it in the valence. We haven't measured them in PBEsol. A frozen 4f shell overstates the lanthanides' contraction. In our r²SCAN tests against measured cells, insulators' volumes were typically 2% too large with Pr or Nd and 1 to 2% too small with Dy to Tm, against 0.5% too large with Y, La or Lu.", "Our PAW files hold the 4f electrons of Er in the core, as those of a trivalent ion, so its 4f moments and levels are left out unless a method treats that shell by name."]}, "notes": ["Er is calculated as trivalent, with its 4f electrons held in the core, so their moment and levels are left out.", "Holding 4f in the core can leave false steps in formation energy against La and Lu, which keep it in the valence. We haven't measured them in PBEsol. A frozen 4f shell overstates the lanthanides' contraction. In our r²SCAN tests against measured cells, insulators' volumes were typically 2% too large with Pr or Nd and 1 to 2% too small with Dy to Tm, against 0.5% too large with Y, La or Lu."], "structure": {"cell": {"a": 4.18, "b": 10.328, "c": 3.767}, "sites": [["Er", "4c", 0, 0.1405, 0.25], ["Si", "4c", 0, 0.4226, 0.25]], "relaxed_in": "PBEsol", "starting_structure": "a measured one from the Crystallography Open Database", "before_relaxation": {"space_group": "Cmcm", "cell": {"a": 4.195, "b": 10.353, "c": 3.779}, "sites": [["Er", "4c", 0, 0.142, 0.25], ["Si", "4c", 0, 0.413, 0.25]]}}, "values": {"volume_Å3_per_atom": 20.33, "density_g_per_cm3": 7.98, "formation_energy_eV_per_atom": -0.898, "band_gap_eV": 0.0, "magnetic_order_without_4f_moments": "none"}, "measured": ["Measured at an unlisted temperature: a = 4.195 Å, b = 10.353 Å and c = 3.779 Å (Thuéry et al., Journal of Magnetism and Magnetic Materials 109, 197, 1992; COD 1528129). The relaxed volume is 0.9% smaller. In the measured cell, the relaxed fractional coordinates put every atom within 0.10 Å of its measured place."], "notes_on_the_results": {"notes": ["Relaxed ErSi: space group Cmcm, 4 atoms in the primitive cell, 20.33 Å³ per atom, 7.98 g/cm³", "Neighbours: Er has 7 Si (4 at 2.89, 1 at 2.91 and 2 at 3.07 Å) and 6 Er (2 at 3.46 and 4 at 3.61 Å). Si has 2 Si at 2.47 Å (99° apart) and 7 Er (4 at 2.89, 1 at 2.91 and 2 at 3.07 Å).", "Formation energy: −0.898 eV per atom, from hcp Er (space group P6_3/mmc) and Si (space group Fd-3m).", "Magnetism: no moments. No lower state came from starting with parallel spins. Er's 4f moment is left out, since its 4f electrons are held in the core.", "Band gap (PBEsol): none, so it is a metal. The density of states at the Fermi level, averaged over about 0.1 eV, is 0.50 per eV per atom."]}, "run_times": {"this_calculation": ["VASP, PBEsol single point, 3 runs (4 atoms, light settings): from 8 s (75 k-points, spin-polarised) to 14 s (270 k-points, spin-polarised) on 16 vCPUs, summing to 32 s.", "The learned potential PET-OMat, finite-difference Hessian to precondition DFT's relaxation, 2 runs (4 atoms): 10 s each on 4 vCPUs (AMD EPYC).", "VASP, PBEsol relaxation, 2 runs (4 atoms, 3 steps): 19 s (216 k-points) and 62 s (1,408 k-points) on 16 vCPUs.", "VASP, PBEsol single point with band energies (4 atoms, 576 k-points, bands at 250 k-points): 30 s on 16 vCPUs (AMD EPYC).", "Together these used 39 vCPU-minutes."]}}